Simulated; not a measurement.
{"formula": "Ni3B7O13I", "space_group": "F-43c", "property": "dielectric response", "method": {"name": "r²SCAN+U (U = 2.4 eV on Ni) finite displacements for the vibrations and the Born charges, by forces and Berry phases, and HSE06 perturbation theory for the electronic permittivity, at 0 K, in its magnetic order and averaged over that order's domains", "program": "dft", "known_error": "In our tests of this method on magnetic insulators in which HSE06 gave a value, most of them with a U, the electronic permittivity was typically 5% from the measured one (12 crystals, whose mean errors reached 10%), and the static one typically 7% (15, many measured at room temperature, whose mean errors reached 21%)."}, "notes": ["Perturbation theory here doesn't take r²SCAN with spin, so the electronic permittivity is HSE06's, on the same structure.", "The indices and the reflectance, at normal incidence, hold well below the gap and above the vibrations, and the polarisability is by Clausius and Mossotti's relation.", "Tensors have x along a and y in the plane of a and b, and a Born tensor is that of the atom at its site's listed position, with a row for each direction of the field. An element's sites are numbered in the structure's order.", "The listed frequencies are harmonic, at Γ and transverse, with each degenerate set given once. Stability away from Γ wasn't calculated.", "The static permittivity is for a cell that keeps its shape, so it leaves out any part from a piezoelectric strain.", "The values leave out spin–orbit coupling.", "The remaining notes are on the crystal's structure and ground state.", "In our tests on oxides of divalent Mn or Ni, the gap in r²SCAN with a U was mostly too narrow, by up to 1.8 eV.", "With spin–orbit coupling a gap in r²SCAN+U is usually too narrow, so it needn't be nearer the real one than the gap without.", "r²SCAN+U can choose the wrong magnetic order, or give one to a crystal that really has none."], "caution": "Some of these results are doubtful; see the notes after them.", "structure": {"cell": {"a": 12.051}, "sites": [["Ni", "24c", 0, 0.25, 0.25], ["B", "24d", 0.25, 0, 0], ["B", "32e", 0.0801, 0.0801, 0.0801], ["O", "8a", 0, 0, 0], ["O", "96h", 0.0183, 0.0977, 0.1799], ["I", "8b", 0.25, 0.25, 0.25]], "relaxed_in": "r²SCAN+U (U = 2.4 eV on Ni)", "starting_structure": "a calculated one from the Materials Project"}, "values": {"static_permittivity": 23.5, "electronic_permittivity": 3.78, "ionic_permittivity": 19.7, "refractive_index": 1.94, "principal_refractive_indices": [1.943, 1.943, 1.943], "birefringence": 0.0, "reflectance_below_the_gap": 0.103, "electronic_polarisability_Å3_per_formula_unit": 25.1, "static_permittivity_tensor": [[23.5, 0, 0], [0, 23.5, 0], [0, 0, 23.5]], "electronic_permittivity_tensor": [[3.78, 0, 0], [0, 3.78, 0], [0, 0, 3.78]], "born_charges_e": [{"site": "Ni", "mean": 2.38, "tensor": [[2.89, 0, 0], [0, 2.12, 0], [0, 0, 2.12]]}, {"site": "B1", "mean": 2.52, "tensor": [[2.5, 0, 0], [0, 2.53, 0.16], [0, -0.16, 2.53]]}, {"site": "B2", "mean": 2.56, "tensor": [[2.56, 0.1, 0.09], [0.09, 2.56, 0.1], [0.1, 0.09, 2.56]]}, {"site": "O1", "mean": -2.12}, {"site": "O2", "mean": -1.8, "tensor": [[-1.4, -0.21, 0.41], [-0.06, -1.99, 0.03], [0.49, 0.11, -2.02]]}, {"site": "I", "mean": -1.17}], "infrared_active_frequencies_cm-1": [36, 113, 200, 224, 252, 315, 383, 448, 504, 579, 619, 683, 808, 886, 964, 973, 1055, 1096, 1180], "permittivity_that_each_adds": [15.4, 0.15, 0.1, 0.27, 1.64, 0.16, 0.02, 0.19, 0.48, 0.0, 0.03, 0.0, 0.0, 0.19, 0.03, 0.82, 0.07, 0.01, 0.2], "other_optical_frequencies_cm-1": [79, 95, 163, 189, 207, 250, 274, 340, 357, 380, 398, 413, 422, 465, 479, 515, 557, 606, 620, 625, 649, 682, 725, 757, 817, 875, 896, 947, 962, 967, 988, 1059, 1061, 1147, 1156, 1183, 1227, 1243], "highest_polar_longitudinal_frequency_cm-1": 1245}, "measured": ["Measured: static permittivity 14 (boracite, along a, 260 K)."], "ground_state": {"method": "r²SCAN+U", "program": "dft", "energy_above_hull_meV_per_atom": 0, "magnetic_order": "antiferromagnetic"}, "notes_on_the_results": {"notes": ["Those differ slightly, which adds to the error of any difference between the runs, and can by itself fail a check.", "Of the 19.7 that the ions add to the mean permittivity, 15.4 comes from the vibration at 36 cm⁻¹ (kinetic energy 64% Ni and 35% I) and 1.64 from that at 252 cm⁻¹ (51% Ni, 36% O and 13% B). The polar vibrations' mean frequency, weighted by what each adds and taken over inverse squares, is 40 cm⁻¹.", "The lowest optical vibration's kinetic energy is 64% Ni and 35% I, and the highest one's 73% B and 26% O.", "For comparison, the crystal was relaxed again and calculated wholly in PBEsol, with a U of 6.2 eV on Ni. Its volume there is 0.3% smaller. Its gap on the k-mesh is then 2.91 eV. That gives a mean electronic permittivity of 4.14 and no firm static one, with the lowest vibration at 21i cm⁻¹. That relaxation, and any run in PBEsol with phonons or Berry phases, count in this record's times, but not in its values.", "The remaining notes are on the crystal's structure and ground state.", "The ground state's band edges weren't searched for again with spin–orbit coupling, so its gap with that may be too wide."]}, "run_times": {"this_property": ["r²SCAN+U finite-difference Γ-point phonons with their ground state (48 atoms, 3×3×3 k-mesh, spin-polarised): 40 min on 16 vCPUs (AMD EPYC).", "r²SCAN+U single point with Berry-phase polarisation, 49 runs (48 atoms, 3×3×3 k-mesh, spin-polarised): 16 to 44 s each on 16 vCPUs, summing to 30 min.", "HSE06 single point (48 atoms, 2×2×2 k-mesh, spin-polarised): 4.3 min on 16 vCPUs (AMD EPYC).", "HSE06 DFPT permittivity and Born charges with their ground state (48 atoms, 2×2×2 k-mesh, further k-points of its own for the field's response, spin-polarised): 13 min on 32 vCPUs (AMD EPYC).", "PBEsol+U single point, 3 runs (48 atoms, spin-polarised): from 11 s (3×3×3 k-mesh) to 48 s (5×5×5 k-mesh) on 16 vCPUs (AMD EPYC), summing to 74 s.", "PBEsol+U search for the lowest filling of the orbitals (48 atoms, 2×2×2 k-mesh, spin-polarised, light settings): 2.0 min on 16 vCPUs (AMD EPYC).", "PBEsol+U single point, 2 runs (48 atoms, 3×3×3 k-mesh, spin-polarised): 6.2 to 6.6 min each on 16 vCPUs (AMD EPYC).", "PBEsol+U relaxation (48 atoms, 3×3×3 k-mesh, spin-polarised, 6 steps): 24 s on 16 vCPUs (AMD EPYC).", "PBEsol+U single point with band energies, 4 runs (48 atoms, 5×5×5 k-mesh, spin-polarised): from 49 s (bands at 15 k-points) to 1.9 min (bands at 60 k-points) on 16 vCPUs (AMD EPYC), summing to 5.5 min.", "PBEsol+U DFPT Γ-point phonons, permittivity and Born charges with their ground state (48 atoms, 4×4×4 k-mesh, further k-points of its own for the field's response, spin-polarised): 37 min on 16 vCPUs (AMD EPYC).", "Together these used 42 vCPU-hours."]}}